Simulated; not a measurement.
{"material": "amorphous B₇₀Si₂₂Na₈ oxide", "nominal_atomic_percent": {"B": 27.67, "Na": 3.16, "O": 60.47, "Si": 8.7}, "how_its_cells_were_made": "The learned potential PET-MAD-S 1.6 cooled 6 melts of about 98 atoms (starting temperature 3500 to 4300 K) at 95 to 120 K/ps, with its pressure corrected to DFT's, to 45% of their starting temperature, and then to 300 K in a few ps. VASP, in r²SCAN+rVV10 without spin, then relaxed each glass's atoms and volume at 0 K. Springs kept the hot anions from pairing. So fast a quench leaves more disorder than a real glass has, and the composition may really crystallise or unmix.", "cell": "Number 6 of 6. One cell's values scatter about the glass's.", "atoms_in_the_cell": {"B": 28, "Na": 4, "O": 60, "Si": 8}, "structure": {"method": "A learned potential's quench, last relaxed in r²SCAN+rVV10 by our DFT code.", "cubic_cell_side_angstrom": 10.689, "positions_angstrom": {"B": [[4.88, 9.61, 2.25], [0.3, 8.66, 2.22], [0.24, 5.3, 3.97], [10.41, 8.39, 6.13], [4.28, 8.58, 7.48], [5.95, 7.22, 0.41], [1.87, 10.4, 9.88], [9.93, 2.27, 0.81], [7.47, 4.75, 5.87], [5.67, 2.12, 8.66], [6.42, 0.96, 6.73], [3.43, 1.74, 9.41], [7.09, 6.36, 2.44], [5.88, 9.13, 9.36], [0.52, 7.35, 8.05], [8.78, 0.85, 6.39], [2.03, 3.94, 3.22], [4.66, 5.04, 9.1], [0.52, 1.3, 6.13], [9.14, 4.51, 7.84], [6.41, 4.08, 3.6], [3.09, 3.68, 7.85], [1.43, 1.96, 2.05], [6.42, 10.65, 0.46], [7.3, 0.11, 4.75], [6.11, 8.82, 4.14], [3.58, 6.44, 0.19], [4.15, 4.94, 4.28]], "Na": [[4.52, 1.82, 3.64], [9.14, 0.1, 9.33], [9.43, 2.81, 4.16], [0.46, 2.14, 8.92]], "O": [[5.82, 9.75, 1.3], [2.79, 10.33, 4.58], [7.43, 4.14, 4.66], [1.38, 0.66, 2.44], [6.46, 5.22, 2.7], [6.83, 2.8, 8.77], [8.52, 4.75, 9.03], [6.14, 8.14, 5.31], [7.03, 6.98, 1.2], [0.58, 2.1, 5.13], [1.56, 0.54, 6.71], [5.05, 9.37, 8.3], [0.64, 10.67, 9.56], [9.98, 1.1, 6.91], [9.86, 8.83, 2.97], [2.85, 4.8, 3.87], [5.41, 1.45, 7.47], [4.44, 6.15, 4.85], [4.69, 6.87, 0.84], [7.82, 7.04, 3.41], [6.57, 10.25, 9.84], [7.11, 9.77, 3.9], [1.57, 8.83, 2.74], [6.92, 1.12, 0.9], [2.27, 4.14, 6.87], [7.69, 0.77, 7.24], [4.33, 4.25, 8.02], [6.06, 7.91, 9.9], [3.62, 5.64, 9.75], [3.76, 10.38, 2.23], [1.25, 6.53, 7.22], [0.16, 8.25, 0.94], [8.55, 0.6, 5.04], [7.29, 3.75, 0.52], [0.81, 8.98, 5.56], [6.63, 5.73, 6.33], [10.52, 4.4, 7.83], [2.35, 6.78, 0.66], [5.08, 8.7, 3.26], [9.43, 2.12, 10.3], [0.6, 2.44, 1.11], [6.19, 0.63, 5.41], [4.67, 7.29, 7.22], [9.06, 2.35, 1.94], [8.51, 4.31, 6.66], [4.75, 2.09, 9.65], [10.3, 6.35, 3.42], [0.72, 4.32, 3.13], [9.36, 7.92, 5.39], [3.17, 9.12, 6.9], [5.95, 5.16, 9.52], [5.05, 3.94, 4.14], [0.27, 5.1, 5.32], [2.95, 0.64, 9.96], [6.64, 2.8, 2.87], [2.67, 2.6, 8.61], [2.43, 2.77, 2.62], [10.34, 8.24, 7.5], [0.64, 7.21, 9.38], [2.34, 9.11, 10.24]], "Si": [[2.34, 10.2, 3.03], [9.29, 7.57, 3.8], [0.92, 5.01, 6.77], [1.38, 7.87, 10.64], [2.09, 9.9, 6.0], [7.48, 2.51, 1.52], [5.47, 6.78, 5.9], [7.18, 4.1, 9.65]]}}, "density": {"method": "The volume that VASP's r²SCAN+rVV10 gave after the learned potential's quench.", "known_error": "It was 4% from the measured density (root mean square) in 45 oxide glasses and dense films.", "g_per_cm3": 2.15}, "thermal_conductivity": {"method": "Calculated by the harmonic theory of Allen and Feldman, in r²SCAN+rVV10 without spin, by our plane-wave PAW DFT code. That relaxed the cell's atoms again at its volume, to 0.003 eV/Å, and found its force constants by perturbation theory, at 500 eV and Γ. They were interpolated to 4×4×4 wavevectors, with the long-ranged forces of the Born charges. A mode's diffusivity sums its couplings to the others by the heat flux, and we gave that sum's delta function a Gaussian's standard deviation of 1.9 meV, which is four spacings of the lower half of the modes. The modes have Bose–Einstein statistics, and the structure is frozen at every temperature. Anharmonicity, the long free paths of sound waves, any electrons' heat and a film's interfaces are left out.", "known_error": "It usually reads low, and it failed its check on films. For about 55 bulk oxide glasses at room temperature, it gave a median 0.8 of the measured value, and 0.65 to 1.1 for eight in ten. About a quarter of those were measured as diffusivities, which we multiplied by our own heat capacities. For 19 oxide and nitride films the median was 0.8 too, but that range was 0.5 to 1.6, and it predicted the changes between one laboratory's films no better than assuming none. In–Zn and In–Ga–Zn oxides read 0.45 to 0.75, and no oxide of Hf or Zr could be checked. Other temperatures are nearly unchecked, and the cold values can be much lower still, as Si₃N₄'s was at 100 K.", "cautions": ["Some of these results are doubtful; see the notes after them."], "at_300_k_w_per_m_k": 0.674, "along_x_y_and_z_at_300_k_w_per_m_k": [0.713, 0.611, 0.698], "by_temperature_w_per_m_k": {"100 K": 0.339, "150 K": 0.452, "200 K": 0.541, "250 K": 0.613, "300 K": 0.674, "400 K": 0.769, "500 K": 0.838, "600 K": 0.888}, "notes_on_the_results": {"cautions": ["In this cell, some interpolated modes away from Γ are imaginary, and are left out."]}}, "dielectric_response": {"method": "Perturbation theory in r²SCAN+rVV10 by our DFT code, on a shifted 2×2×2 mesh, with the ions' part from the harmonic modes at Γ. One soft mode can dominate that part in a cell.", "known_error": "These weren't themselves checked against measurements. In 356 oxide cells both constants were a median 2% above those of a method in VASP, whose static constant erred by about 25% against measured oxides. That one was 1.6 to 1.8 times too high for five of nine films with much La or Zr, and only 0.4 to 0.6 of the four highest measured constants, those of Nb₂O₅, SrTa₂O₆, LaLuO₃ and a bismuth borate.", "electronic_dielectric_constant": 2.26, "static_dielectric_constant": 4.46, "mean_born_charges_e": {"B": 2.23, "Na": 1.11, "O": -1.56, "Si": 3.33}}, "run_times": ["r²SCAN+rVV10 relaxation, perturbation theory with a field and Allen–Feldman sums in our DFT code (100 atoms): 321 s on 16 vCPUs (AMD EPYC)."]}